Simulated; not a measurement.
{"formula": "Cu2PuCl6", "space_group": "P2_1/c", "property": "electric field gradients and quadrupole couplings", "method": {"name": "r²SCAN+U+rVV10 (U = 3 eV on Cu)", "program": "dft", "known_error": "In our tests on 74 crystals, none a known magnet or with a U, 83 quadrupole couplings lay typically 10% from the measured ones, but small ones can be far off, and in four salts with nearly degenerate d orbitals Fe's Mössbauer splittings were mostly 1.6 to 3 times too large."}, "notes": ["The gradients are for atoms at rest. Vzz is the tensor's principal value of largest size. A coupling is the size of eQVzz/h, for the isotope's tabulated quadrupole moment Q (Stone, IAEA, INDC(NDS)-0833, 2021). A site's number counts its element's sites in the structure's order.", "Spin–orbit coupling is left out, which can move the gradients at and beside Pu. In our tests it moved some heavy elements' by next to nothing, and Bi's in Bi₂Se₃ by over half.", "The gradients are those of the magnetic state, whose order, uneven filling of the orbitals or slight distortion can give a site a gradient or an asymmetry that the structure's symmetry forbids. Where it makes a site's atoms differ, the largest is given. An NQR line leaves out the hyperfine field of that order, which would split it.", "The remaining notes are on the crystal's structure and ground state.", "A partly filled 5f shell has several states in r²SCAN, and a calculation can end in one that is up to 0.1 eV per atom above the lowest, with another gap and another ranking of the magnetic orders.", "r²SCAN puts the filled 5f levels of plutonium too high and the empty ones too low, so the real gap may be much wider than r²SCAN's, as it was by 1.5 to 2 eV in our tests of three dioxides.", "r²SCAN+U+rVV10 can choose the wrong magnetic order, or give one to a crystal that really has none."], "caution": "Some of these results are doubtful; see the notes after them.", "structure": {"cell": {"a": 6.158, "b": 6.337, "c": 12.41, "beta": 117.08}, "sites": [["Cu", "4e", 0.5585, 0.1621, 0.1573], ["Pu", "2a", 0, 0, 0], ["Cl", "4e", 0.0635, 0.6806, 0.3277], ["Cl", "4e", 0.251, 0.169, 0.5012], ["Cl", "4e", 0.4145, 0.6755, 0.6619]], "relaxed_in": "r²SCAN+U+rVV10 (U = 3 eV on Cu)", "starting_structure": "a calculated one from the Alexandria database"}, "values": {"sites": {"Cu": {"Vzz_1e21_V_per_m2": -1.71, "asymmetry": 0.74, "Vzz_axis": "at 16° to its shortest bond (to Cl)", "isotope": "63Cu", "quadrupole_coupling_size_MHz": 9.09, "highest_NQR_line_MHz": 4.95}, "Pu": {"Vzz_1e21_V_per_m2": null}, "Cl1": {"Vzz_1e21_V_per_m2": 7.92, "asymmetry": 0.81, "isotope": "35Cl", "quadrupole_coupling_size_MHz": 15.6, "highest_NQR_line_MHz": 8.63}, "Cl2": {"Vzz_1e21_V_per_m2": -7.55, "asymmetry": 0.63, "isotope": "35Cl", "quadrupole_coupling_size_MHz": 14.9, "highest_NQR_line_MHz": 7.93}, "Cl3": {"Vzz_1e21_V_per_m2": -7.42, "asymmetry": 0.87, "isotope": "35Cl", "quadrupole_coupling_size_MHz": 14.7, "highest_NQR_line_MHz": 8.2}}}, "ground_state": {"method": "r²SCAN+U+rVV10", "program": "dft", "energy_above_hull_meV_per_atom": 25, "magnetic_order": "ferromagnetic", "kind_of_order_is_decided_in_this_method": false}, "notes_on_the_results": {"notes": ["In 10²¹ V/m², Vzz comes out as −20.7 (asymmetry 0.41) at Pu. That isn't given as a value, since the f shell may be partly filled, and this calculation can't be relied on for which of its orbitals are filled.", "By Löwdin's projections, Cu's d orbitals hold 9.84 electrons, and dxy + dx²−y² − (dxz + dyz)/2 − dz² is +0.03, with z along the axis of Vzz. These counts move charge from anions to cations, so they compare only between sites with like neighbours, and to about 0.03 electron. A positive imbalance makes Vzz more positive, but uneven p orbitals, which aren't counted, often outweigh it.", "Where the asymmetry is near 1, Vzz's sign and axis say little.", "The remaining notes are on the crystal's structure and ground state.", "The crystal's relaxation moved far from the starting structure.", "The crystal's strongest bonds, judged by their lengths, formed chains before its relaxation, and now form a three-dimensional network.", "The ground state's moments on plutonium are the spins alone, without the orbital moments that spin–orbit coupling brings. The real moments on plutonium, and their order, may be quite different, or they may vanish.", "The magnetic order is undecided, since the lowest states are too close to rank with confidence.", "The gap depends on the order: in r²SCAN+U+rVV10 and on the same k-points, another state, with opposed spins and no net moment, has a gap that is 0.06 eV wider."]}, "run_times": {"this_property": ["r²SCAN+U+rVV10 single point with electric field gradients (18 atoms, 96 k-points, spin-polarised): 3.4 min on 16 vCPUs (Intel Xeon).", "r²SCAN+U+rVV10 single point (18 atoms, 96 k-points, spin-polarised): 2.8 min on 16 vCPUs (Intel Xeon).", "Together these used 99 vCPU-minutes."]}}